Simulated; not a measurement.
{"formula": "C11H14O3S2", "space_group": "P2_1", "property": "electric field gradients and quadrupole couplings", "method": {"name": "r²SCAN+rVV10", "program": "dft", "known_error": "In our tests on 74 crystals, 83 quadrupole couplings of various elements lay typically 10% from the measured ones, and within 25% four times in five, though small ones can be far off."}, "notes": ["The gradients are for atoms at rest. Vzz is the tensor's principal value of largest size. A coupling is the size of eQVzz/h, for the isotope's tabulated quadrupole moment Q (Stone, IAEA, INDC(NDS)-0833, 2021). A site's number counts its element's sites in the structure's order.", "Our tests had no ²H. Where water or a CH₃, NH₃ or NH₄ group turns, a measured coupling is an average, and can be far smaller.", "The remaining notes are on the crystal's structure and ground state.", "In a crystal of molecules, the gap in r²SCAN+rVV10 was typically 35 to 45% narrower than by G₀W₀ in our tests."], "caution": "Some of these results are doubtful; see the notes after them.", "structure": {"cell": {"a": 8.564, "b": 5.925, "c": 12.03, "beta": 106.78}, "sites": [["C", "2a", 0.0302, 0.0486, 0.3513], ["C", "2a", 0.1566, 0.0717, 0.4691], ["C", "2a", 0.1093, 0.5, 0.1864], ["C", "2a", 0.1759, 0.3547, 1.0091], ["C", "2a", 0.1812, 0.5296, 0.0878], ["C", "2a", 0.2429, 0.3795, 0.9177], ["C", "2a", 0.2557, 0.732, 0.0721], ["C", "2a", 0.3184, 0.5821, 0.9043], ["C", "2a", 0.3572, 0.8465, 0.7225], ["C", "2a", 0.3252, 0.7593, 0.9819], ["C", "2a", 0.4398, 0.8859, 0.6291], ["H", "2a", -0.0476, 0.9018, 0.3487], ["H", "2a", 0.0462, 0.6987, 0.6649], ["H", "2a", -0.0029, 0.4009, 0.1603], ["H", "2a", 0.1022, 0.0591, 0.5404], ["H", "2a", 0.0874, 0.0351, 0.2815], ["H", "2a", 0.0823, 0.6616, 0.2199], ["H", "2a", 0.1172, 0.1968, 1.0191], ["H", "2a", 0.2261, 0.2289, 0.4783], ["H", "2a", 0.1939, 0.4116, 0.259], ["H", "2a", 0.2376, 0.2423, 0.8573], ["H", "2a", 0.261, 0.8697, 0.1325], ["H", "2a", 0.3843, 0.9164, 0.9719], ["H", "2a", 0.4874, 0.0581, 0.6335], ["H", "2a", 0.5354, 0.7621, 0.6315], ["O", "2a", 0.2577, 0.9765, 0.7403], ["O", "2a", 0.2172, 0.6348, 0.484], ["O", "2a", 0.3944, 0.8819, 0.4052], ["S", "2a", 0.3, 0.8484, 0.4866], ["S", "2a", 0.4208, 0.5913, 0.7963]], "relaxed_in": "r²SCAN+rVV10", "starting_structure": "a measured one from the Crystallography Open Database"}, "values": {"sites": {"C1": {"Vzz_1e21_V_per_m2": 1.4, "asymmetry": 0.16}, "C2": {"Vzz_1e21_V_per_m2": 2.33, "asymmetry": 0.32}, "C3": {"Vzz_1e21_V_per_m2": 0.71, "asymmetry": 0.71}, "C4": {"Vzz_1e21_V_per_m2": 2.76, "asymmetry": 0.13}, "C5": {"Vzz_1e21_V_per_m2": 3.27, "asymmetry": 0.23}, "C6": {"Vzz_1e21_V_per_m2": 3.13, "asymmetry": 0.23}, "C7": {"Vzz_1e21_V_per_m2": 2.73, "asymmetry": 0.12}, "C8": {"Vzz_1e21_V_per_m2": -2.54, "asymmetry": 0.31}, "C9": {"Vzz_1e21_V_per_m2": 3.49, "asymmetry": 0.43}, "C10": {"Vzz_1e21_V_per_m2": 2.91, "asymmetry": 0.18}, "C11": {"Vzz_1e21_V_per_m2": 1.8, "asymmetry": 0.78}, "H1": {"Vzz_1e21_V_per_m2": 2.8, "asymmetry": 0.04, "isotope": "2H", "quadrupole_coupling_size_MHz": 0.193, "highest_NQR_line_MHz": 0.147}, "H2": {"Vzz_1e21_V_per_m2": 2.81, "asymmetry": 0.03, "isotope": "2H", "quadrupole_coupling_size_MHz": 0.195, "highest_NQR_line_MHz": 0.147}, "H3": {"Vzz_1e21_V_per_m2": 2.76, "asymmetry": 0.03, "isotope": "2H", "quadrupole_coupling_size_MHz": 0.191, "highest_NQR_line_MHz": 0.144}, "H4": {"Vzz_1e21_V_per_m2": 2.69, "asymmetry": 0.04, "isotope": "2H", "quadrupole_coupling_size_MHz": 0.186, "highest_NQR_line_MHz": 0.141}, "H5": {"Vzz_1e21_V_per_m2": 2.8, "asymmetry": 0.03, "isotope": "2H", "quadrupole_coupling_size_MHz": 0.194, "highest_NQR_line_MHz": 0.147}, "H6": {"Vzz_1e21_V_per_m2": 2.84, "asymmetry": 0.04, "isotope": "2H", "quadrupole_coupling_size_MHz": 0.197, "highest_NQR_line_MHz": 0.149}, "H7": {"Vzz_1e21_V_per_m2": 2.86, "asymmetry": 0.07, "isotope": "2H", "quadrupole_coupling_size_MHz": 0.197, "highest_NQR_line_MHz": 0.151}, "H8": {"Vzz_1e21_V_per_m2": 2.63, "asymmetry": 0.03, "isotope": "2H", "quadrupole_coupling_size_MHz": 0.182, "highest_NQR_line_MHz": 0.138}, "H9": {"Vzz_1e21_V_per_m2": 2.82, "asymmetry": 0.03, "isotope": "2H", "quadrupole_coupling_size_MHz": 0.195, "highest_NQR_line_MHz": 0.148}, "H10": {"Vzz_1e21_V_per_m2": 2.75, "asymmetry": 0.06, "isotope": "2H", "quadrupole_coupling_size_MHz": 0.19, "highest_NQR_line_MHz": 0.146}, "H11": {"Vzz_1e21_V_per_m2": 2.86, "asymmetry": 0.07, "isotope": "2H", "quadrupole_coupling_size_MHz": 0.198, "highest_NQR_line_MHz": 0.152}, "H12": {"Vzz_1e21_V_per_m2": 2.87, "asymmetry": 0.06, "isotope": "2H", "quadrupole_coupling_size_MHz": 0.199, "highest_NQR_line_MHz": 0.152}, "H13": {"Vzz_1e21_V_per_m2": 2.55, "asymmetry": 0.02, "isotope": "2H", "quadrupole_coupling_size_MHz": 0.176, "highest_NQR_line_MHz": 0.133}, "H14": {"Vzz_1e21_V_per_m2": 2.62, "asymmetry": 0.05, "isotope": "2H", "quadrupole_coupling_size_MHz": 0.181, "highest_NQR_line_MHz": 0.138}, "O1": {"Vzz_1e21_V_per_m2": -15.2, "asymmetry": 0.08, "Vzz_axis": "at 87° to its shortest bond (to C)", "isotope": "17O", "quadrupole_coupling_size_MHz": 9.42, "highest_NQR_line_MHz": 2.82}, "O2": {"Vzz_1e21_V_per_m2": 12.1, "asymmetry": 0.1, "Vzz_axis": "towards a neighbouring S", "isotope": "17O", "quadrupole_coupling_size_MHz": 7.46, "highest_NQR_line_MHz": 2.23}, "O3": {"Vzz_1e21_V_per_m2": 12.1, "asymmetry": 0.08, "Vzz_axis": "towards a neighbouring S", "isotope": "17O", "quadrupole_coupling_size_MHz": 7.5, "highest_NQR_line_MHz": 2.25}, "S1": {"Vzz_1e21_V_per_m2": -2.66, "asymmetry": 0.26, "isotope": "33S", "quadrupole_coupling_size_MHz": 4.46, "highest_NQR_line_MHz": 2.26}, "S2": {"Vzz_1e21_V_per_m2": 17.7, "asymmetry": 0.86, "isotope": "33S", "quadrupole_coupling_size_MHz": 29.6, "highest_NQR_line_MHz": 16.5}}}, "ground_state": {"method": "r²SCAN+rVV10", "program": "dft", "energy_above_hull_meV_per_atom": 166, "magnetic_order": "none"}, "notes_on_the_results": {"notes": ["By Löwdin's projections, O1's p orbital along the axis of Vzz holds 1.80 electrons, and the two across it 1.46 each on average; O2's p orbital along the axis of Vzz holds 1.45 electrons, and the two across it 1.76 each on average; O3's p orbital along the axis of Vzz holds 1.45 electrons, and the two across it 1.76 each on average. These counts move charge from anions to cations, so they compare only between sites with like neighbours, and to about 0.03 electron. In our tests such counts followed large changes of a gradient, but not always those of about 10%.", "Where the asymmetry is near 1, Vzz's sign and axis say little.", "The remaining notes are on the crystal's structure and ground state.", "The crystal's relaxation moved far from the starting structure.", "Its volume ends 8% smaller and its cell's a ends 6% shorter than in the measured structure from which it began. The calculation leaves out thermal and zero-point expansion."]}, "run_times": {"this_property": ["r²SCAN+rVV10 single point with electric field gradients (60 atoms, 80 k-points): 28 s on 16 vCPUs (AMD EPYC).", "r²SCAN+rVV10 single point (60 atoms, 80 k-points): 35 s on 16 vCPUs (AMD EPYC).", "Together these used 17 vCPU-minutes."]}}